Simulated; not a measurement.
{"formula": "EuPd2Al3", "space_group": "P6/mmm", "property": "magnetic ordering temperature, exchange couplings and magnons", "method": {"name": "r²SCAN+U (U = 5.4 eV on Eu) linear response, with a classical Monte Carlo", "program": "The DFT code and UppASD 6.0.2"}, "notes": ["These values belong to the calculated collinear order, which may well not be the real one, and another order would have others.", "The spins are turned slightly, with all the electrons free to relax, and the energy is mapped on E = −Σ J e·e over pairs of unit vectors, so a positive J favours parallel spins.", "The Curie–Weiss temperature is much rougher than an ordering temperature, and can have the wrong sign where couplings compete.", "A coupling's neighbours are the number of such pairs that an atom of its first site has, on average.", "An element's sites are numbered as they come in the structure.", "The remaining notes are on the crystal's structure and ground state.", "r²SCAN puts Eu's filled 4f levels too high, which narrows the gap of a compound of divalent Eu or closes it, and its volume can be 5% too small.", "r²SCAN can choose the wrong magnetic order in a metal."], "caution": "Some of these results are doubtful; see the notes after them.", "values": {"curie_temperature_K": 42, "mean_field_temperature_K": 50, "curie_weiss_temperature_K": 47, "model_keeps_the_order": true, "magnon_bandwidth_meV": 6.7, "spin_wave_stiffness_meV_Å2": 31, "exchange_stiffness_pJ_per_m": 0.82, "mean_spins_with_what_they_induce_μB": {"Eu1": 7.25, "Eu2": 7.34}, "chief_couplings": [{"pair": "Eu1–Eu1", "distance_Å": 4.26, "neighbours": 2, "J_meV": 0.01}, {"pair": "Eu2–Eu2", "distance_Å": 4.26, "neighbours": 2, "J_meV": -0.57}, {"pair": "Eu2–Eu2", "distance_Å": 5.45, "neighbours": 3, "J_meV": 0.42}, {"pair": "Eu2–Eu2", "distance_Å": 8.52, "neighbours": 2, "J_meV": 0.35}, {"pair": "Eu2–Eu2", "distance_Å": 10.9, "neighbours": 3, "J_meV": 0.27}, {"pair": "Eu1–Eu2", "distance_Å": 5.85, "neighbours": 12, "J_meV": 1.24}, {"pair": "Eu1–Eu2", "distance_Å": 8.4, "neighbours": 12, "J_meV": -0.1}, {"pair": "Eu1–Eu2", "distance_Å": 11.11, "neighbours": 12, "J_meV": 0.13}]}, "structure": {"cell": {"a": 9.443, "c": 4.262}, "sites": [["Eu", "1a", 0, 0, 0], ["Eu", "2d", "1/3", "2/3", 0.5], ["Pd", "6l", 0.1844, 0.3688, 0], ["Al", "3f", 0.5, 0, 0], ["Al", "6k", 0.3029, 0, 0.5]], "relaxed_in": "r²SCAN", "starting_structure": "a measured one from the Crystallography Open Database"}, "ground_state": {"method": "r²SCAN", "program": "dft", "energy_above_hull_meV_per_atom": 0, "magnetic_order": "ferromagnetic", "kind_of_order_is_decided_in_this_method": false}, "notes_on_the_results": {"notes": ["Europium's couplings are weak, so they can be sensitive to the PAW data, to the U, and to the orbitals on which that acts, which here are orthogonalised pseudo-atomic ones.", "In this calculation it is a metal.", "All of one atom's couplings add up to: Eu1 +18.5, Eu2 +9.00 meV. The model fades them out between 12 and 24 Å, and each sum is of the faded ones, though the chief couplings are given whole.", "In the model this order is stable against every small turn, so no spiral, canting or other order lies lower.", "The magnons are from linear spin-wave theory without anisotropy. The higher magnons would be broadened by the electrons' spin flips.", "The response is on a k-mesh of 324 points, with a smearing of 0.1 eV.", "A metal's distant couplings converge slowly. In our test on 142 metals of up to 16 atoms, by the force theorem, a k-mesh 1.5 times as fine, with the couplings faded out by 36 Å, changed the mean-field temperature by a median 1%. It changed those stiffnesses and magnon speeds that we would give as values by a median 3%, and one in ten by over 14%, and it reversed the order's stability against small turns in 9 of the metals.", "The remaining notes are on the crystal's structure and ground state.", "The magnetic order is undecided, since the lowest states are too close to rank with confidence."]}, "run_times": {"this_property": ["r²SCAN+U single point (18 atoms, 63 k-points, spin-polarised, light settings): 29 s on 4 vCPUs (AMD EPYC).", "r²SCAN+U single point with exchange couplings (18 atoms, 324 k-points, spin-polarised): 15 min on 16 vCPUs (Intel Xeon).", "UppASD, classical Heisenberg Monte Carlo temperature scan with the model's ground state and spin waves (3 spins and 801 couplings per cell, supercells of some thousands of spins): 3.2 min on 2 vCPUs (Intel Xeon).", "Together these used 4.3 vCPU-hours."]}}